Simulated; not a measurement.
{"material": "amorphous Y₆₉Si₁₈La₁₃ oxynitride with 25% N", "family": "amorphous high-κ oxides", "design": {"base": "Y", "second": "Si", "second_percent": 18, "third": "La", "third_percent": 13, "fourth": null, "fourth_percent": 0, "nitrogen": 25}, "nominal_atomic_percent": {"La": 5.39, "N": 14.64, "O": 43.92, "Si": 7.46, "Y": 28.59}, "method": "One cell of this glass, which learned potentials quenched from the melt and DFT then relaxed. One cell's values scatter about the glass's. Springs kept the hot anions from pairing. So fast a quench leaves more disorder than a real glass has, and the composition may really crystallise or unmix. VASP then calculated the cells in r²SCAN+rVV10 at one k-point, without spin. A cell counts as relaxed if no force is over 0.15 eV/Å. A learned potential proposes how the ions follow a strain or a field, and directions in which it slides are pinned. That can leave one cell's modulus a fifth too high. The moduli are Voigt's averages, an upper bound. Neighbours are counted within 1.32 times the cation's usual distance to its three nearest anions, and their means are over the cations. The mean bond length averages each kind of bond's median. The formation energy is from the elements' crystals and molecules, whose runs had their own cutoff and k-meshes, with no correction. The electrons' responses are plain r²SCAN's. The spectrum is of independent electrons on a finer mesh, with the empty bands raised by HSE06's shift. Tauc's line is fitted where α is 30,000 to 200,000 per cm, and no gap is given where it ends well below the cells' lowest transitions. The index is at 633 nm, from ε∞ in a finite field, with that spectrum's dispersion.", "check_against_measurements": {"summary": "Against measurements on dense films and bulk glasses of oxides and oxynitrides, this method's mean error, and its root-mean-square error in a change, were: density 1% low and 5% (45 cases); Young's modulus 18% low and 21% (29 cases); index 1% high and 3% (34 cases); dielectric constant κ 3% low and 37% (76 cases); Tauc gap 13% low and 23% (31 cases, and 1 with no value). Over amorphous materials of all sorts, they were 1% high and 2% for 50 bond lengths, and 1% high and 13% for 53 coordination numbers. No formation energy or thermal conductivity was compared.", "properties": {"density": {"bar": "met", "least_change_taken_as_resolved": "12%"}, "Young's modulus": {"bar": "missed, with an error in a change of 21% (23% among films), against a bar of 11% and 64% for predicting no change", "least_change_taken_as_resolved": "26%"}, "refractive index": {"bar": "missed, with an error in a change of 4.1% among films, against a bar of 3.5% and 19% for predicting no change", "least_change_taken_as_resolved": "7%"}, "dielectric constant κ": {"bar": "missed, with an error in a change of 37% (45% among films), against a bar of 15% and 90% for predicting no change", "least_change_taken_as_resolved": "57%"}, "Tauc gap": {"bar": "missed, with an error in a change of 23%, against a bar of 9% and 39% for predicting no change", "least_change_taken_as_resolved": "26%"}, "mean bond length": {"bar": "missed, with an error in a change of 2.7% among films, against a bar of 2% and 22% for predicting no change", "least_change_taken_as_resolved": "4%"}, "mean coordination number": {"bar": "missed, with an error in a change of 13% (15% among films), against a bar of 10% and 69% for predicting no change", "least_change_taken_as_resolved": "17%"}}}, "atoms_in_the_cell": {"La": 5, "N": 15, "O": 43, "Si": 8, "Y": 28}, "density_g_per_cm3": 5.023, "youngs_modulus_gpa": 105.731, "mean_coordination": 5.707, "mean_bond_length_angstrom": 2.263, "formation_energy_ev_per_atom": -3.097, "static_dielectric_constant": 19.881, "refractive_index": 2.099, "tauc_gap_ev": 3.949, "bulk_modulus_gpa": 98.044, "shear_modulus_gpa": 40.042, "electronic_dielectric_constant": 4.232, "hse06_gap_between_levels_at_gamma_ev": 4.057, "failures": [], "structure_from_the_learned_potential": {"cubic_cell_side_angstrom": 11.279, "positions_angstrom": {"La": [[8.024, 6.654, 8.117], [7.421, 3.679, 5.237], [10.331, 0.032, 8.416], [4.219, 4.544, 7.258], [0.753, 3.574, 2.199]], "N": [[1.532, 1.142, 3.714], [6.64, 8.34, 6.786], [4.428, 1.769, 3.42], [6.989, 7.825, 10.01], [5.681, 4.387, 3.471], [8.757, 0.349, 10.708], [3.128, 4.134, 4.651], [6.333, 2.013, 9.929], [8.088, 4.06, 10.449], [5.483, 3.89, 0.553], [0.702, 10.843, 10.051], [10.26, 6.116, 9.444], [0.578, 9.302, 1.877], [7.235, 2.539, 2.122], [5.328, 2.855, 5.847]], "O": [[5.523, 4.694, 9.38], [2.778, 2.289, 1.411], [6.387, 10.676, 9.832], [3.607, 0.742, 10.757], [6.161, 10.528, 4.415], [0.742, 9.426, 5.476], [3.497, 10.25, 8.747], [4.133, 6.838, 6.177], [1.322, 4.044, 11.104], [1.836, 8.038, 7.926], [7.381, 5.447, 1.694], [3.331, 11.012, 2.195], [6.231, 10.885, 1.525], [3.103, 2.944, 9.181], [3.256, 9.983, 5.42], [8.178, 1.466, 5.115], [0.385, 6.729, 5.172], [9.829, 8.843, 7.804], [9.714, 8.692, 0.337], [2.997, 1.196, 6.887], [0.958, 4.271, 6.933], [10.885, 2.5, 9.166], [2.878, 7.931, 3.463], [1.772, 7.845, 10.456], [9.271, 10.3, 5.119], [5.764, 7.37, 4.289], [3.984, 8.565, 0.826], [6.31, 5.677, 6.465], [9.488, 8.17, 2.964], [0.227, 0.799, 6.558], [10.916, 3.177, 4.519], [10.008, 4.154, 1.491], [3.409, 5.757, 1.428], [9.47, 0.558, 2.473], [0.018, 1.751, 0.864], [8.096, 0.851, 8.174], [5.616, 11.173, 7.25], [11.147, 6.745, 1.364], [8.875, 4.351, 7.071], [2.574, 5.691, 9.074], [4.187, 7.606, 9.461], [8.829, 6.403, 5.102], [6.587, 8.135, 1.693]], "Si": [[6.47, 4.041, 1.972], [2.917, 1.294, 2.74], [4.581, 3.245, 4.315], [7.404, 0.676, 9.71], [2.635, 7.309, 9.157], [6.424, 3.698, 10.372], [10.557, 8.222, 1.742], [5.766, 7.165, 5.949]], "Y": [[10.104, 8.341, 5.403], [5.484, 9.153, 8.535], [3.443, 4.377, 10.857], [4.016, 5.897, 3.58], [5.515, 6.955, 0.075], [0.581, 4.582, 9.052], [10.314, 0.91, 4.58], [7.446, 10.564, 6.234], [9.289, 5.691, 0.21], [2.061, 7.455, 1.414], [5.032, 9.371, 2.707], [8.858, 3.022, 8.669], [7.69, 6.927, 3.289], [2.169, 7.709, 5.67], [1.756, 10.105, 3.635], [5.123, 1.464, 0.939], [4.581, 0.503, 5.442], [10.571, 4.973, 5.683], [2.809, 10.038, 10.805], [7.544, 9.511, 0.142], [9.05, 2.367, 0.815], [1.973, 10.559, 7.105], [10.96, 8.156, 9.54], [7.424, 0.598, 3.166], [10.683, 10.959, 0.741], [1.591, 2.546, 5.736], [4.4, 1.106, 8.733], [1.485, 1.818, 10.527]]}}, "structure_relaxed_by_dft": {"cubic_cell_side_angstrom": 11.25, "positions_angstrom": {"La": [[8.004, 6.587, 8.105], [7.4, 3.652, 5.24], [10.311, 0.073, 8.419], [4.145, 4.53, 7.247], [0.739, 3.586, 2.184]], "N": [[1.529, 1.145, 3.718], [6.637, 8.309, 6.784], [4.416, 1.775, 3.412], [6.994, 7.787, 10.0], [5.683, 4.381, 3.464], [8.74, 0.304, 10.684], [3.111, 4.14, 4.614], [6.388, 2.026, 9.857], [8.043, 4.144, 10.351], [5.481, 3.846, 0.558], [0.723, 10.814, 10.019], [10.224, 6.158, 9.373], [0.571, 9.266, 1.902], [7.228, 2.495, 2.13], [5.297, 2.844, 5.844]], "O": [[5.439, 4.675, 9.373], [2.76, 2.3, 1.402], [6.312, 10.646, 9.873], [3.626, 0.775, 10.726], [6.144, 10.484, 4.427], [0.709, 9.439, 5.438], [3.484, 10.245, 8.708], [4.109, 6.848, 6.206], [1.315, 4.05, 11.068], [1.8, 8.043, 7.902], [7.38, 5.405, 1.673], [3.332, 11.002, 2.186], [6.244, 10.827, 1.569], [3.07, 2.948, 9.115], [3.247, 9.929, 5.416], [8.198, 1.473, 5.143], [0.379, 6.734, 5.117], [9.798, 8.912, 7.703], [9.705, 8.624, 0.336], [2.987, 1.182, 6.857], [0.99, 4.279, 6.925], [10.792, 2.51, 9.189], [2.9, 7.923, 3.447], [1.746, 7.862, 10.43], [9.167, 10.263, 4.925], [5.74, 7.353, 4.302], [3.985, 8.559, 0.827], [6.272, 5.641, 6.462], [9.442, 8.088, 2.94], [0.222, 0.827, 6.537], [10.901, 3.194, 4.5], [9.967, 4.147, 1.432], [3.454, 5.771, 1.392], [9.485, 0.588, 2.443], [0.021, 1.744, 0.851], [8.055, 0.745, 8.148], [5.617, 11.136, 7.241], [11.155, 6.684, 1.393], [8.877, 4.299, 7.051], [2.537, 5.691, 9.054], [4.16, 7.606, 9.446], [8.798, 6.372, 5.123], [6.558, 8.07, 1.718]], "Si": [[6.468, 4.003, 1.973], [2.905, 1.312, 2.74], [4.569, 3.247, 4.305], [7.381, 0.627, 9.698], [2.609, 7.308, 9.134], [6.402, 3.703, 10.339], [10.544, 8.166, 1.749], [5.745, 7.142, 5.963]], "Y": [[10.055, 8.341, 5.344], [5.467, 9.128, 8.52], [3.444, 4.351, 10.829], [4.018, 5.895, 3.561], [5.493, 6.918, 0.088], [0.541, 4.574, 9.036], [10.316, 0.907, 4.565], [7.467, 10.505, 6.254], [9.254, 5.725, 0.188], [2.07, 7.444, 1.395], [5.026, 9.319, 2.744], [8.751, 2.959, 8.637], [7.648, 6.86, 3.295], [2.159, 7.713, 5.659], [1.767, 10.088, 3.622], [5.139, 1.431, 0.983], [4.579, 0.486, 5.429], [10.563, 4.978, 5.678], [2.837, 10.029, 10.775], [7.526, 9.458, 0.18], [9.035, 2.339, 0.8], [1.947, 10.542, 7.096], [10.934, 8.186, 9.458], [7.465, 0.545, 3.198], [10.665, 10.914, 0.746], [1.595, 2.548, 5.717], [4.399, 1.12, 8.694], [1.489, 1.827, 10.499]]}}, "run_times": ["melt and quench on the learned potential PET-MAD-S 1.6 (with VASP's single points, to correct its pressure), 6 runs (99 to 104 atoms): 4,924 to 7,216 s each on 4 vCPUs (AMD EPYC, Intel Xeon).", "r²SCAN+rVV10 relaxation in VASP, 6 runs (99 to 104 atoms): 311 to 2,035 s each on 16 vCPUs (AMD EPYC, Intel Xeon).", "r²SCAN response to a field in VASP, 4 runs (99 to 104 atoms): 1,614 to 3,369 s each on 16 vCPUs (AMD EPYC, Intel Xeon).", "r²SCAN+rVV10 force constants in VASP, 4 runs (99 to 104 atoms): 365 to 942 s each on 16 vCPUs (AMD EPYC, Intel Xeon).", "r²SCAN+rVV10 elastic constants in VASP, 6 runs (99 to 104 atoms): 781 to 1,503 s each on 16 vCPUs (AMD EPYC, Intel Xeon).", "HSE06 levels in VASP, 4 runs (99 to 104 atoms): 241 to 464 s each on 16 vCPUs (AMD EPYC, Intel Xeon).", "r²SCAN optical spectrum in VASP, 4 runs (99 to 104 atoms): 709 to 1,417 s each on 16 vCPUs (AMD EPYC, Intel Xeon)."]}